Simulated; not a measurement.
{"formula": "Rb2CdPuO6", "space_group": "Fm-3m", "property": "electric field gradients and quadrupole couplings", "method": {"name": "r²SCAN", "program": "dft", "known_error": "In our tests on 74 crystals, none a known magnet or with a U, 83 quadrupole couplings lay typically 10% from the measured ones, but small ones can be far off, and in four salts with nearly degenerate d orbitals Fe's Mössbauer splittings were mostly 1.6 to 3 times too large."}, "notes": ["The gradients are for atoms at rest. Vzz is the tensor's principal value of largest size. A coupling is the size of eQVzz/h, for the isotope's tabulated quadrupole moment Q (Stone, IAEA, INDC(NDS)-0833, 2021).", "Spin–orbit coupling is left out, which can move the gradients at and beside Pu. In our tests it moved some heavy elements' by next to nothing, and Bi's in Bi₂Se₃ by over half.", "The gradients are those of the magnetic state, whose order, uneven filling of the orbitals or slight distortion can give a site a gradient or an asymmetry that the structure's symmetry forbids. Where it makes a site's atoms differ, the largest is given. An NQR line leaves out the hyperfine field of that order, which would split it.", "The remaining notes are on the crystal's structure and ground state.", "A partly filled 5f shell has several states in r²SCAN, and a calculation can end in one that is up to 0.1 eV per atom above the lowest, with another gap and another ranking of the magnetic orders.", "r²SCAN can give a metal moments that are too large, or that the real one lacks, and can choose the wrong order."], "caution": "The crystal's structure or ground state is in some doubt; see the notes after the results.", "structure": {"cell": {"a": 8.511}, "sites": [["Rb", "8c", 0.25, 0.25, 0.25], ["Cd", "4a", 0, 0, 0], ["Pu", "4b", 0.5, 0.5, 0.5], ["O", "24e", 0.2682, 0, 0]], "relaxed_in": "r²SCAN", "starting_structure": "a calculated one from the Alexandria database"}, "values": {"sites": {"Rb": {"Vzz_1e21_V_per_m2": 0.0}, "Cd": {"Vzz_1e21_V_per_m2": 0.0}, "Pu": {"Vzz_1e21_V_per_m2": 0.0}, "O": {"Vzz_1e21_V_per_m2": 8.68, "asymmetry": 0.0, "Vzz_axis": "along ⟨100⟩ (towards a neighbouring Pu)", "isotope": "17O", "quadrupole_coupling_size_MHz": 5.37, "highest_NQR_line_MHz": 1.61}}}, "ground_state": {"method": "r²SCAN", "program": "dft", "energy_above_hull_meV_per_atom": 64, "magnetic_order": "ferromagnetic"}, "notes_on_the_results": {"notes": ["Among the atoms of O, Vzz lies along 3 different directions.", "By Löwdin's projections, O's p orbital along the axis of Vzz holds 1.48 electrons, and the two across it 1.66 each on average. These counts move charge from anions to cations, so they compare only between sites with like neighbours, and to about 0.03 electron. In our tests an imbalance of under 0.2 electron followed the gradient poorly.", "The remaining notes are on the crystal's structure and ground state.", "The ground state's moments on plutonium are the spins alone, without the orbital moments that spin–orbit coupling brings. The real moments on plutonium, and their order, may be quite different, or they may vanish.", "r²SCAN puts the filled 5f levels of plutonium too high and the empty ones too low, which can close a gap, and then makes its magnetic order unreliable. Such salts are usually insulators, so the real crystal may well have a gap."]}, "run_times": {"this_property": ["r²SCAN single point with electric field gradients, 4 runs (10 atoms, spin-polarised): from 16 s (11×11×11 k-mesh) to 41 s (14×14×14 k-mesh) on 16 vCPUs (Intel Xeon), summing to 99 s.", "r²SCAN single point, 2 runs (10 atoms, 8×8×8 k-mesh, spin-polarised): 46 to 84 s each on 4 vCPUs (Intel Xeon).", "Together these used 35 vCPU-minutes."]}}